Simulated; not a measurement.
{"formula": "Rh2TiGa", "space_group": "Fm-3m", "property": "orbital make-up of the electronic states", "method": {"name": "r²SCAN, with Löwdin's projections of the states", "program": "our DFT code", "known_error": "In our tests on 61 crystals, our DFT code and VASP agreed within 0.05 eV on a centre and 1 point on a share nine times in ten, but another choice of orbitals often changes a share by 10 to 60% of itself, and typically moves a centre by 0.1 eV, or by 0.3 for an early metal's d and 0.7 for a metal's p."}, "notes": ["Our DFT code projects the states on free atoms' orbitals, made orthogonal by Löwdin's method, and our own script averages over energy, so counts and shares are approximate.", "A shell's centre is the mean energy of the middle 80% of its filled states, over all its element's atoms, and its marks are the means around their 10% and 90% points. Its count includes its share of the bonds, so a formally empty shell has one too.", "Energies are from the Fermi level, and states are counted down to −12 eV, or −17 for Ti 3d, Ga 4s and Ga 4p. A shell may have gaps between its marks, so its centre is a mean and needn't be a level. Weight in a distant band can pull a mark far out, and the centre too.", "Densities of states are of both spins, and are converged to about 5%, except beside narrow peaks and in dips. Those at the Fermi level are averaged over about 0.1 eV, so beside a steep edge they take in its tail.", "The rest of the states lies in shells that aren't named, such as most elements' outer s, or in no orbital, as between the atoms. Most metals' empty p shells aren't projected on, so their neighbours' counts and shares take in part of that weight."], "caution": "The crystal's structure or ground state is in some doubt; see the notes after the results.", "structure": {"cell": {"a": 6.08}, "sites": [["Rh", "8c", 0.25, 0.25, 0.25], ["Ti", "4a", 0, 0, 0], ["Ga", "4b", 0.5, 0.5, 0.5]], "relaxed_in": "r²SCAN", "starting_structure": "a calculated one from the Open Quantum Materials Database"}, "values": {"filled_shells": {"Rh 4d": {"electrons_per_atom": 8.3, "centre_eV": -3.56, "lower_mark_eV": -5.4, "upper_mark_eV": -1.9}, "Ti 3d": {"electrons_per_atom": 2.7, "centre_eV": -3.25, "lower_mark_eV": -5.7, "upper_mark_eV": -0.8}, "Ga 4s": {"electrons_per_atom": 1.2, "centre_eV": -8.04, "lower_mark_eV": -9.4, "upper_mark_eV": -2.8}, "Ga 4p": {"electrons_per_atom": 2.4, "centre_eV": -4.3, "lower_mark_eV": -6.2, "upper_mark_eV": -1.4}}, "states_at_the_fermi_level_per_eV_per_atom": 0.73, "mean_states_per_eV_per_atom_in_ranges_from_the_fermi_level": {"−1.5 to 0 eV": 0.24, "−0.3 to 0 eV": 0.57, "0 to 0.3 eV": 1.03, "0 to 1.5 eV": 1.19}, "shares_at_the_fermi_level_percent": {"Rh 4d": 54, "Ti 3d": 28, "Ga 4p": 12, "the rest": 6}, "states_at_the_fermi_level_per_eV_per_atom_of_its_element": {"Rh 4d": 0.79, "Ti 3d": 0.8, "Ga 4s": 0.012, "Ga 4p": 0.35}}, "ground_state": {"method": "r²SCAN", "program": "our DFT code", "energy_above_hull_meV_per_atom": 36, "magnetic_order": "none"}, "notes_on_the_results": {"notes": ["Within 1.5 eV of the Fermi level the density of states, per eV and atom and averaged over about 0.1 eV, is highest (1.73) at +1.30 eV. Within 1.5 eV of the Fermi level it is lowest (0.054) at −0.85 eV.", "The remaining notes are on the crystal's structure and ground state.", "The crystal lies 36 meV per atom above another structure of this formula, one from OQMD in space group I4/mmm."]}, "run_times": {"this_property": ["Our DFT code, r²SCAN single point with density of states (4 atoms, 10×10×10 k-mesh, 19×19×19 k-mesh for the density of states): 10 s on 4 vCPUs (AMD EPYC)."]}}